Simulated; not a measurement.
{"subject": "A step of wet etching: the Hf–N bond of Hf(NH₂)₃–NHHf(NH₂)₃, attacked in water by H₃PO₄, with 3 further water molecules", "context": "The cluster is a free molecule that stands for one site of a nitrogen-rich nitride of Hf, with no lattice to hold it. A metal starts with at most four neighbours here, fewer than it has in many solids, and so may react far more easily than its film. Its levels include its uptake of water, which is taken to be fast, so they aren't like for like with a nonmetal's. It can take up only the case's own few waters, which it shares with any second metal, so it may still have too few. The etchant is met in hot phosphoric acid. Clusters and etchants are crossed systematically, so this needn't be a workable etch, and one step's rate isn't a film's etch rate.", "cluster_smiles": "[NH2][Hf]([NH2])([NH2])[NH:2][Hf:1]([NH2])([NH2])[NH2]", "etchant_smiles": "[OH:3]P(O)(O)=O", "numbered_atoms": "1 is the centre, 2 leaves it, and 3 or an atom like it attacks. Protons on N, O, S and halogens are free to move, so the names are of the starting forms.", "total_charge": 0, "method": {"search": "A learned potential (OrbMol-v2), with a correction for the solvent that we fitted to DFT, searched at random for the complexes, intermediates and saddles, with protons passing directly or by way of the other molecules. It kept only paths on which the named etchant breaks the named bond, though a water may bind the centre too, and which leave the cluster's other bonds whole. So an attack by another of the molecules, on another bond or on a capping group may be faster. It also left out structures with a further bridge to a metal, which can be much lower. Most of that search ran on a quicker network that we taught to copy the potential, which then refined the lowest. A second search tried more of the waters on each metal, and other ways of sharing them and their protons, at the minima and saddles of the likelier paths, and a third did so again at those that then seemed to decide the barrier. DFT converged those that seemed clearly lower, and ωB97M-V chose among them. B3LYP-D4 binds each of a metal's ligands about 10 kJ/mol more weakly than ωB97M-V. That, and its liking for H₃O⁺, were then allowed for in choosing those forms, the paths and the side wells. All structures are closed shells, so no path by way of radicals, or of the solid's own electrons and holes, was searched.", "structures_and_vibrations": "B3LYP-D4 in PySCF, in a C-PCM continuum of water with SMD's radii (but at least 2 Å for metals), then converged the lowest candidates, followed each saddle downhill to both its ends by relaxations in short steps, and gave the vibrations, by differences of its forces. Its basis is def2-SVP on H to F, and def2-TZVP on heavier atoms without the main groups' f functions, with diffuse functions on N, chalcogens and halogens. Every structure, vibration and energy here is from DFT or beyond. ", "energies": "Final energies are single points by PySCF, in the def2-TZVPD basis with density fitting, in SMD's continuum of water at 25 °C, with SMD18's radii for Br and I and at least 2 Å for each metal. Elements past Kr have def2's scalar-relativistic core potentials, and there is no other relativity, no spin–orbit coupling and no counterpoise correction. The second continuum is C-PCM, with 1.2 times the van der Waals radii (1.32 Å for H, and at least 2.4 Å for metals) and no surface tensions. The values in a vacuum are on the same structures. There most ions with two or more negative charges don't bind their last electrons, which only the basis holds in. CCSD(T) is a composite estimate of its basis limit in a vacuum, with ωB97M-V's solvation energy added: Hartree–Fock in quadruple zeta, MP2's correlation extrapolated from triple and quadruple zeta (both by PySCF), and Psi4's DLPNO-CCSD(T) less its local MP2 in triple zeta, with its normal cut-offs, but for a tight one on pairs and looser ones on triples. The bases are jun-cc-pV(n+d)Z for H, B to F and Al to Cl, cc-pwCVnZ for the d block, and aug-cc-pwCVnZ less its highest diffuse shell for the heavier p block, with core potentials from Cu on. The d block's outer cores and the heavier p block's d shells are correlated, and other cores are frozen. On 14 small reactions of ours, the local approximation was 0.014 eV (0.6% of their mean size) from canonical CCSD(T) on average, and at most 0.04 eV (3%), and bound every complex a little too weakly.", "charges_and_bond_orders": "Charges, Wiberg's bond orders (both in intrinsic atomic orbitals) and frontier levels are ωB97M-V's in SMD. Atoms are numbered by their lines in that point's own structure, and angles are in degrees.", "free_energies": "A free energy adds to each method's energy the zero-point and thermal terms of a rigid rotor and harmonic oscillator, with Grimme's free-rotor entropy for soft modes, at 1 mol/L. Each state is the lowest arrangement that was found for it, with no symmetry number or entropy of conformers, so values are for one bond. Changes of conformer and of hydrogen bonds, the moves of protons away from an intermediate's centre or within the reactants' and products' complexes, and a metal's uptake of water are all taken to be fast.", "barriers_and_rates": "The barrier is the largest rise in free energy along the path, from the separate reactants, their complex, or any intermediate that is reached before that rise's top. B3LYP-D4, with estimated thermal terms, judges which minima off the path are so reached. But where such a minimum seemed deep enough to raise the barrier, and its way in lay within about 30 kJ/mol of that top, ωB97M-V at 25 °C settles it for all methods. Every method's barrier is along the path that is lowest by ωB97M-V, which needn't be its own lowest. Rates are Eyring's, with no tunnelling or recrossing. The continuum is that of pure water at 25 °C at every temperature, which is a rough stand-in for a hot or concentrated bath, and its own entropy is counted in the energy. Bringing molecules together costs a gas's entropy here, so a barrier from the separate reactants probably grows too fast with temperature, by roughly 15 kJ/mol in 100 K, and these rates give no reliable activation energy."}, "known_errors": "These calculations missed their check against measurements, in every method. On 31 measured rates of molecules in water, ωB97M-V's barriers are 13 kJ/mol (17%) off on average, which is over a hundredfold in rate. It orders 49 of 53 clearly different pairs of molecules' rates rightly, but its differences are about as far off as the measured ones are large. Against 19 etch rates of Si, Ge and their compounds, each taken as one site's barrier, it's 27 kJ/mol (30%) off, and orders only 16 of 21 clear pairs rightly, so it doesn't predict selectivities. Its 22 activation energies are 30 kJ/mol (51%) too low on average. No molecule tested an oxidation, fluoride's attack on Si, or any bond of Si or Ge but Si–O, and nothing tested HfO₂, ZrO₂, a low-k film or any III–V compound but AlN. For metals, ωB97M-V's barriers are 15 kJ/mol (29%) too low on average for eight exchanges on dissolved Al and Ga. Against nine etch rates of metals' oxides they are 44 (54%) too low, and order only 8 of 14 clear pairs rightly. In our own tests, three new searches in place of the one, with an earlier and less thorough way of following them up, moved 102 barriers by 4 kJ/mol (6%) on average, 13 of them by over 10, and by at most 26. Converging and vibrating the structures again in a triple-zeta basis on every atom moved 21 smaller cases' barriers by 1.2 kJ/mol (1.4%) on average, and by at most 4. The forces leave out the grid's response. Adding it, on a finer grid, moved 34 structures' free energies by 0.3 kJ/mol on average (0.4% of a typical barrier), and by at most 3.", "separate_reactants": {"about": "The zero of every level is the cluster alone at 1 mol/L, and the etchant together with its waters at 1 mol/L, each in the continuum. Its metal has taken up no more water there, so the other levels include any that it then binds.", "cluster": {"centre": "Hf6", "centre's_charge": 1.6, "centre's_neighbours": [{"atoms": "Hf6–N5", "group": "NH(Hf), which leaves", "length_ang": 2.068, "bond_order": 0.91, "charge": -1.07, "hydrogen_bonds_accepted": 0}, {"atoms": "Hf6–N7", "group": "NH₂", "length_ang": 2.078, "bond_order": 0.91, "charge": -1.01, "hydrogen_bonds_accepted": 0, "angle_from_the_leaving_atom": 111}, {"atoms": "Hf6–N8", "group": "NH₂", "length_ang": 2.075, "bond_order": 0.92, "charge": -1.01, "hydrogen_bonds_accepted": 0, "angle_from_the_leaving_atom": 110}, {"atoms": "Hf6–N9", "group": "NH₂", "length_ang": 2.07, "bond_order": 0.95, "charge": -1.0, "hydrogen_bonds_accepted": 0, "angle_from_the_leaving_atom": 111}], "highest_filled_eV": -8.891, "lowest_empty_eV": 0.683}, "etchant_with_its_waters": {"molecules": "H₃PO₄ + 3 H₂O", "highest_filled_eV": -11.023, "imaginary_modes_counted_as_real_per_cm": ["14i"]}}, "mechanism": "binding first: the metal takes a new group, beside its waters or in place of one, and the bond breaks afterwards", "lowest_path_found": [{"point": "the reactants' complex", "molecules": "Hf₂H₂₁N₇O₃²⁺ + HPO₄²⁻", "free_energy_at_25_C_kJ_per_mol": {"ωB97M-V": -446.7, "PBE0-D3(BJ)": -440.2, "r²SCAN-D4": -456.0, "LC-ωPBE-D3(BJ)": -474.2, "ωB97M-V in C-PCM": -415.0}, "energy_without_thermal_terms_by_ωB97M-V_kJ_per_mol": -574.1, "centre": "Hf6", "centre's_charge": 1.59, "centre's_neighbours": [{"atoms": "Hf6–N5", "group": "NH(Hf), which leaves", "length_ang": 2.092, "bond_order": 0.89, "charge": -1.04, "hydrogen_bonds_accepted": 0}, {"atoms": "Hf6–N7", "group": "NH₃", "length_ang": 2.38, "bond_order": 0.36, "charge": -0.82, "hydrogen_bonds_accepted": 0, "angle_from_the_leaving_atom": 141}, {"atoms": "Hf6–N8", "group": "NH₃", "length_ang": 2.321, "bond_order": 0.41, "charge": -0.8, "hydrogen_bonds_accepted": 0, "angle_from_the_leaving_atom": 94}, {"atoms": "Hf6–N9", "group": "NH₃", "length_ang": 2.347, "bond_order": 0.39, "charge": -0.79, "hydrogen_bonds_accepted": 0, "angle_from_the_leaving_atom": 90}, {"atoms": "Hf6–O16", "group": "O", "length_ang": 1.844, "bond_order": 1.61, "charge": -0.96, "hydrogen_bonds_accepted": 0, "angle_from_the_leaving_atom": 109}]}, {"point": "saddle 1", "what": "Between the two ends of its descents, Hf6–O13 forms.", "unstable_mode_per_cm": "58i", "that_mode_mostly_changes": ["Hf6–O13"], "free_energy_at_25_C_kJ_per_mol": {"ωB97M-V": -441.8, "PBE0-D3(BJ)": -434.0, "r²SCAN-D4": -450.4, "LC-ωPBE-D3(BJ)": -469.4, "ωB97M-V in C-PCM": -415.0}, "energy_without_thermal_terms_by_ωB97M-V_kJ_per_mol": -572.3, "centre": "Hf6", "centre's_charge": 1.58, "centre's_neighbours": [{"atoms": "Hf6–N5", "group": "NH(Hf), which leaves", "length_ang": 2.098, "bond_order": 0.87, "charge": -1.04, "hydrogen_bonds_accepted": 0}, {"atoms": "Hf6–N7", "group": "NH₃", "length_ang": 2.378, "bond_order": 0.35, "charge": -0.82, "hydrogen_bonds_accepted": 0, "angle_from_the_leaving_atom": 149}, {"atoms": "Hf6–N8", "group": "NH₃", "length_ang": 2.316, "bond_order": 0.41, "charge": -0.8, "hydrogen_bonds_accepted": 0, "angle_from_the_leaving_atom": 94}, {"atoms": "Hf6–N9", "group": "NH₃", "length_ang": 2.34, "bond_order": 0.39, "charge": -0.8, "hydrogen_bonds_accepted": 0, "angle_from_the_leaving_atom": 89}, {"atoms": "Hf6–O13", "group": "O(P)", "length_ang": 3.478, "bond_order": 0.04, "charge": -1.1, "hydrogen_bonds_accepted": 2, "angle_from_the_leaving_atom": 83}, {"atoms": "Hf6–O16", "group": "O", "length_ang": 1.843, "bond_order": 1.62, "charge": -0.96, "hydrogen_bonds_accepted": 0, "angle_from_the_leaving_atom": 107}], "other_imaginary_modes_counted_as_real_per_cm": ["42i"]}, {"point": "intermediate 1", "what": "an intermediate with the bond whole, and a new group other than water on the metal", "molecules": "Hf₂H₂₂PN₇O₇", "free_energy_at_25_C_kJ_per_mol": {"ωB97M-V": -562.1, "PBE0-D3(BJ)": -540.4, "r²SCAN-D4": -561.0, "LC-ωPBE-D3(BJ)": -592.5, "ωB97M-V in C-PCM": -539.6}, "energy_without_thermal_terms_by_ωB97M-V_kJ_per_mol": -685.7, "centre": "Hf6", "centre's_charge": 1.61, "centre's_neighbours": [{"atoms": "Hf6–N5", "group": "NH(Hf), which leaves", "length_ang": 2.062, "bond_order": 0.93, "charge": -1.03, "hydrogen_bonds_accepted": 0}, {"atoms": "Hf6–N7", "group": "NH₃", "length_ang": 2.356, "bond_order": 0.36, "charge": -0.81, "hydrogen_bonds_accepted": 0, "angle_from_the_leaving_atom": 94}, {"atoms": "Hf6–N8", "group": "NH₃", "length_ang": 2.447, "bond_order": 0.29, "charge": -0.8, "hydrogen_bonds_accepted": 0, "angle_from_the_leaving_atom": 169}, {"atoms": "Hf6–N9", "group": "NH₃", "length_ang": 2.377, "bond_order": 0.34, "charge": -0.8, "hydrogen_bonds_accepted": 0, "angle_from_the_leaving_atom": 89}, {"atoms": "Hf6–O12", "group": "O(P)", "length_ang": 2.002, "bond_order": 0.83, "charge": -0.92, "hydrogen_bonds_accepted": 0, "angle_from_the_leaving_atom": 101}, {"atoms": "Hf6–O16", "group": "OH", "length_ang": 2.02, "bond_order": 0.85, "charge": -0.86, "hydrogen_bonds_accepted": 0, "angle_from_the_leaving_atom": 101}], "imaginary_modes_counted_as_real_per_cm": ["41i"]}, {"point": "saddle 2", "what": "Between the two ends of its descents, H35 moves from O13 to N5.", "unstable_mode_per_cm": "931i", "that_mode_mostly_changes": ["N5–H35", "O13–H35"], "free_energy_at_25_C_kJ_per_mol": {"ωB97M-V": -515.8, "PBE0-D3(BJ)": -501.0, "r²SCAN-D4": -523.0, "LC-ωPBE-D3(BJ)": -550.6, "ωB97M-V in C-PCM": -496.8}, "energy_without_thermal_terms_by_ωB97M-V_kJ_per_mol": -638.6, "centre": "Hf6", "centre's_charge": 1.66, "centre's_neighbours": [{"atoms": "Hf6–N5", "group": "NH(Hf), which leaves", "length_ang": 2.114, "bond_order": 0.77, "charge": -1.04, "hydrogen_bonds_accepted": 1}, {"atoms": "Hf6–N7", "group": "NH₃", "length_ang": 2.344, "bond_order": 0.37, "charge": -0.81, "hydrogen_bonds_accepted": 0, "angle_from_the_leaving_atom": 90}, {"atoms": "Hf6–N8", "group": "NH₃", "length_ang": 2.41, "bond_order": 0.32, "charge": -0.8, "hydrogen_bonds_accepted": 0, "angle_from_the_leaving_atom": 167}, {"atoms": "Hf6–N9", "group": "NH₃", "length_ang": 2.353, "bond_order": 0.36, "charge": -0.82, "hydrogen_bonds_accepted": 0, "angle_from_the_leaving_atom": 89}, {"atoms": "Hf6–O14", "group": "O(P)", "length_ang": 2.05, "bond_order": 0.71, "charge": -0.95, "hydrogen_bonds_accepted": 0, "angle_from_the_leaving_atom": 90}, {"atoms": "Hf6–O16", "group": "OH", "length_ang": 1.964, "bond_order": 0.99, "charge": -0.79, "hydrogen_bonds_accepted": 0, "angle_from_the_leaving_atom": 104}], "other_changing_bonds": [{"atoms": "N5–H35", "length_ang": 1.401, "bond_order": 0.33}, {"atoms": "O13–H35", "length_ang": 1.152, "bond_order": 0.49}], "other_imaginary_modes_counted_as_real_per_cm": ["45i"]}, {"point": "intermediate 2", "what": "an intermediate with the bond whole, and a new group other than water on the metal", "molecules": "Hf₂H₂₂PN₇O₇", "free_energy_at_25_C_kJ_per_mol": {"ωB97M-V": -554.1, "PBE0-D3(BJ)": -533.8, "r²SCAN-D4": -554.7, "LC-ωPBE-D3(BJ)": -590.3, "ωB97M-V in C-PCM": -509.3}, "energy_without_thermal_terms_by_ωB97M-V_kJ_per_mol": -690.9, "centre": "Hf6", "centre's_charge": 1.54, "centre's_neighbours": [{"atoms": "Hf6–N5", "group": "NH₂(Hf), which leaves", "length_ang": 2.272, "bond_order": 0.49, "charge": -0.94, "hydrogen_bonds_accepted": 0}, {"atoms": "Hf6–N7", "group": "NH₃", "length_ang": 2.381, "bond_order": 0.34, "charge": -0.8, "hydrogen_bonds_accepted": 0, "angle_from_the_leaving_atom": 86}, {"atoms": "Hf6–N8", "group": "NH₃", "length_ang": 2.362, "bond_order": 0.37, "charge": -0.79, "hydrogen_bonds_accepted": 0, "angle_from_the_leaving_atom": 159}, {"atoms": "Hf6–N9", "group": "NH₃", "length_ang": 2.497, "bond_order": 0.25, "charge": -0.84, "hydrogen_bonds_accepted": 0, "angle_from_the_leaving_atom": 81}, {"atoms": "Hf6–O12", "group": "O(P)", "length_ang": 2.022, "bond_order": 0.77, "charge": -0.93, "hydrogen_bonds_accepted": 0, "angle_from_the_leaving_atom": 103}, {"atoms": "Hf6–O16", "group": "O", "length_ang": 1.87, "bond_order": 1.52, "charge": -1.0, "hydrogen_bonds_accepted": 0, "angle_from_the_leaving_atom": 98}]}, {"point": "saddle 3", "what": "Between the two ends of its descents, Hf6–O13 forms.", "unstable_mode_per_cm": "104i", "that_mode_mostly_changes": ["Hf6–O13"], "free_energy_at_25_C_kJ_per_mol": {"ωB97M-V": -539.4, "PBE0-D3(BJ)": -514.4, "r²SCAN-D4": -537.0, "LC-ωPBE-D3(BJ)": -572.8, "ωB97M-V in C-PCM": -496.6}, "energy_without_thermal_terms_by_ωB97M-V_kJ_per_mol": -673.7, "centre": "Hf6", "centre's_charge": 1.69, "centre's_neighbours": [{"atoms": "Hf6–N5", "group": "NH₂(Hf), which leaves", "length_ang": 2.226, "bond_order": 0.55, "charge": -0.94, "hydrogen_bonds_accepted": 0}, {"atoms": "Hf6–N7", "group": "NH₃", "length_ang": 2.39, "bond_order": 0.35, "charge": -0.8, "hydrogen_bonds_accepted": 0, "angle_from_the_leaving_atom": 82}, {"atoms": "Hf6–N8", "group": "NH₃", "length_ang": 2.363, "bond_order": 0.35, "charge": -0.81, "hydrogen_bonds_accepted": 0, "angle_from_the_leaving_atom": 90}, {"atoms": "Hf6–N9", "group": "NH₃", "length_ang": 2.353, "bond_order": 0.39, "charge": -0.78, "hydrogen_bonds_accepted": 0, "angle_from_the_leaving_atom": 158}, {"atoms": "Hf6–O13", "group": "O(P)", "length_ang": 3.191, "bond_order": 0.07, "charge": -1.15, "hydrogen_bonds_accepted": 1, "angle_from_the_leaving_atom": 71}, {"atoms": "Hf6–O14", "group": "O(P)", "length_ang": 2.004, "bond_order": 0.81, "charge": -0.94, "hydrogen_bonds_accepted": 0, "angle_from_the_leaving_atom": 109}, {"atoms": "Hf6–O16", "group": "OH", "length_ang": 1.951, "bond_order": 1.01, "charge": -0.78, "hydrogen_bonds_accepted": 0, "angle_from_the_leaving_atom": 99}], "other_imaginary_modes_counted_as_real_per_cm": ["28i", "8i"]}, {"point": "intermediate 3", "what": "an intermediate with the bond whole, and a new group other than water on the metal", "molecules": "Hf₂H₂₂PN₇O₇", "free_energy_at_25_C_kJ_per_mol": {"ωB97M-V": -606.2, "PBE0-D3(BJ)": -580.2, "r²SCAN-D4": -602.9, "LC-ωPBE-D3(BJ)": -639.1, "ωB97M-V in C-PCM": -579.2}, "energy_without_thermal_terms_by_ωB97M-V_kJ_per_mol": -749.3, "centre": "Hf6", "centre's_charge": 1.63, "centre's_neighbours": [{"atoms": "Hf6–N5", "group": "NH₂(Hf), which leaves", "length_ang": 2.273, "bond_order": 0.46, "charge": -0.96, "hydrogen_bonds_accepted": 0}, {"atoms": "Hf6–N7", "group": "NH₃", "length_ang": 2.413, "bond_order": 0.36, "charge": -0.78, "hydrogen_bonds_accepted": 0, "angle_from_the_leaving_atom": 78}, {"atoms": "Hf6–N8", "group": "NH₃", "length_ang": 2.358, "bond_order": 0.39, "charge": -0.79, "hydrogen_bonds_accepted": 0, "angle_from_the_leaving_atom": 90}, {"atoms": "Hf6–N9", "group": "NH₃", "length_ang": 2.376, "bond_order": 0.37, "charge": -0.78, "hydrogen_bonds_accepted": 0, "angle_from_the_leaving_atom": 85}, {"atoms": "Hf6–O13", "group": "O(P)", "length_ang": 2.15, "bond_order": 0.57, "charge": -1.01, "hydrogen_bonds_accepted": 0, "angle_from_the_leaving_atom": 88}, {"atoms": "Hf6–O14", "group": "O(P)", "length_ang": 2.148, "bond_order": 0.57, "charge": -0.98, "hydrogen_bonds_accepted": 1, "angle_from_the_leaving_atom": 95}, {"atoms": "Hf6–O16", "group": "OH", "length_ang": 2.002, "bond_order": 0.89, "charge": -0.84, "hydrogen_bonds_accepted": 0, "angle_from_the_leaving_atom": 164}]}, {"point": "saddle 4", "what": "Between the two ends of its descents, H26 moves from N7 to O15.", "unstable_mode_per_cm": "755i", "that_mode_mostly_changes": ["N7–H26", "O15–H26"], "free_energy_at_25_C_kJ_per_mol": {"ωB97M-V": -574.6, "PBE0-D3(BJ)": -554.0, "r²SCAN-D4": -578.3, "LC-ωPBE-D3(BJ)": -610.2, "ωB97M-V in C-PCM": -550.6}, "energy_without_thermal_terms_by_ωB97M-V_kJ_per_mol": -705.8, "centre": "Hf6", "centre's_charge": 1.64, "centre's_neighbours": [{"atoms": "Hf6–N5", "group": "NH₂(Hf), which leaves", "length_ang": 2.331, "bond_order": 0.42, "charge": -0.94, "hydrogen_bonds_accepted": 0}, {"atoms": "Hf6–N7", "group": "NH₂", "length_ang": 2.238, "bond_order": 0.56, "charge": -0.93, "hydrogen_bonds_accepted": 1, "angle_from_the_leaving_atom": 77}, {"atoms": "Hf6–N8", "group": "NH₃", "length_ang": 2.376, "bond_order": 0.37, "charge": -0.77, "hydrogen_bonds_accepted": 0, "angle_from_the_leaving_atom": 82}, {"atoms": "Hf6–N9", "group": "NH₃", "length_ang": 2.368, "bond_order": 0.37, "charge": -0.77, "hydrogen_bonds_accepted": 0, "angle_from_the_leaving_atom": 116}, {"atoms": "Hf6–O13", "group": "O(P)", "length_ang": 2.15, "bond_order": 0.55, "charge": -0.99, "hydrogen_bonds_accepted": 1, "angle_from_the_leaving_atom": 86}, {"atoms": "Hf6–O14", "group": "O(P)", "length_ang": 2.207, "bond_order": 0.5, "charge": -1.03, "hydrogen_bonds_accepted": 0, "angle_from_the_leaving_atom": 81}, {"atoms": "Hf6–O16", "group": "OH", "length_ang": 2.04, "bond_order": 0.81, "charge": -0.88, "hydrogen_bonds_accepted": 0, "angle_from_the_leaving_atom": 163}], "other_changing_bonds": [{"atoms": "N7–H26", "length_ang": 1.407, "bond_order": 0.34}, {"atoms": "O15–H26", "length_ang": 1.14, "bond_order": 0.5}]}, {"point": "intermediate 4", "what": "an intermediate with the bond whole, and a new group other than water on the metal", "molecules": "Hf₂H₂₂PN₇O₇", "free_energy_at_25_C_kJ_per_mol": {"ωB97M-V": -584.4, "PBE0-D3(BJ)": -558.1, "r²SCAN-D4": -580.9, "LC-ωPBE-D3(BJ)": -615.8, "ωB97M-V in C-PCM": -566.1}, "energy_without_thermal_terms_by_ωB97M-V_kJ_per_mol": -722.1, "centre": "Hf6", "centre's_charge": 1.58, "centre's_neighbours": [{"atoms": "Hf6–N5", "group": "NH₂(Hf), which leaves", "length_ang": 2.324, "bond_order": 0.41, "charge": -0.95, "hydrogen_bonds_accepted": 0}, {"atoms": "Hf6–N7", "group": "NH₂", "length_ang": 2.141, "bond_order": 0.77, "charge": -0.98, "hydrogen_bonds_accepted": 1, "angle_from_the_leaving_atom": 95}, {"atoms": "Hf6–N8", "group": "NH₃", "length_ang": 2.425, "bond_order": 0.34, "charge": -0.78, "hydrogen_bonds_accepted": 0, "angle_from_the_leaving_atom": 81}, {"atoms": "Hf6–N9", "group": "NH₃", "length_ang": 2.42, "bond_order": 0.35, "charge": -0.77, "hydrogen_bonds_accepted": 0, "angle_from_the_leaving_atom": 80}, {"atoms": "Hf6–O10", "group": "O(P)", "length_ang": 2.205, "bond_order": 0.5, "charge": -1.03, "hydrogen_bonds_accepted": 0, "angle_from_the_leaving_atom": 85}, {"atoms": "Hf6–O14", "group": "O(P)", "length_ang": 2.188, "bond_order": 0.52, "charge": -0.99, "hydrogen_bonds_accepted": 1, "angle_from_the_leaving_atom": 98}, {"atoms": "Hf6–O16", "group": "OH", "length_ang": 2.047, "bond_order": 0.79, "charge": -0.89, "hydrogen_bonds_accepted": 0, "angle_from_the_leaving_atom": 161}]}, {"point": "saddle 5", "what": "Between the two ends of its descents, Hf6–N5 breaks.", "unstable_mode_per_cm": "49i", "that_mode_mostly_changes": ["N5–Hf6"], "free_energy_at_25_C_kJ_per_mol": {"ωB97M-V": -534.0, "PBE0-D3(BJ)": -509.2, "r²SCAN-D4": -531.8, "LC-ωPBE-D3(BJ)": -560.0, "ωB97M-V in C-PCM": -517.5}, "energy_without_thermal_terms_by_ωB97M-V_kJ_per_mol": -664.4, "centre": "Hf6", "centre's_charge": 1.66, "centre's_neighbours": [{"atoms": "Hf6–N5", "group": "NH₂(Hf), which leaves", "length_ang": 3.467, "bond_order": 0.06, "charge": -0.95, "hydrogen_bonds_accepted": 0}, {"atoms": "Hf6–N7", "group": "NH₃", "length_ang": 2.369, "bond_order": 0.37, "charge": -0.77, "hydrogen_bonds_accepted": 0, "angle_from_the_leaving_atom": 124}, {"atoms": "Hf6–N8", "group": "NH₃", "length_ang": 2.355, "bond_order": 0.38, "charge": -0.78, "hydrogen_bonds_accepted": 0, "angle_from_the_leaving_atom": 75}, {"atoms": "Hf6–N9", "group": "NH₂", "length_ang": 2.068, "bond_order": 0.94, "charge": -0.98, "hydrogen_bonds_accepted": 0, "angle_from_the_leaving_atom": 157}, {"atoms": "Hf6–O13", "group": "O(P)", "length_ang": 2.15, "bond_order": 0.55, "charge": -1.0, "hydrogen_bonds_accepted": 1, "angle_from_the_leaving_atom": 83}, {"atoms": "Hf6–O14", "group": "O(P)", "length_ang": 2.158, "bond_order": 0.56, "charge": -1.02, "hydrogen_bonds_accepted": 0, "angle_from_the_leaving_atom": 69}, {"atoms": "Hf6–O16", "group": "OH", "length_ang": 2.047, "bond_order": 0.74, "charge": -0.86, "hydrogen_bonds_accepted": 1, "angle_from_the_leaving_atom": 64}]}, {"point": "the products' complex", "molecules": "HfH₉PN₃O₅⁻ + HfH₁₃N₄O₂⁺", "free_energy_at_25_C_kJ_per_mol": {"ωB97M-V": -552.8, "PBE0-D3(BJ)": -538.8, "r²SCAN-D4": -562.9, "LC-ωPBE-D3(BJ)": -584.4, "ωB97M-V in C-PCM": -508.7}, "energy_without_thermal_terms_by_ωB97M-V_kJ_per_mol": -696.3, "centre": "Hf6", "centre's_charge": 1.62, "centre's_neighbours": [{"atoms": "Hf6–N5", "group": "NH₃(Hf), which leaves", "length_ang": 3.791, "bond_order": 0, "charge": -0.81, "hydrogen_bonds_accepted": 0}, {"atoms": "Hf6–N7", "group": "NH₃", "length_ang": 2.357, "bond_order": 0.39, "charge": -0.79, "hydrogen_bonds_accepted": 0}, {"atoms": "Hf6–N8", "group": "NH₃", "length_ang": 2.367, "bond_order": 0.37, "charge": -0.78, "hydrogen_bonds_accepted": 0}, {"atoms": "Hf6–N9", "group": "NH₃", "length_ang": 2.378, "bond_order": 0.36, "charge": -0.8, "hydrogen_bonds_accepted": 0}, {"atoms": "Hf6–O12", "group": "O(P)", "length_ang": 2.164, "bond_order": 0.54, "charge": -1.03, "hydrogen_bonds_accepted": 0}, {"atoms": "Hf6–O14", "group": "O(P)", "length_ang": 2.16, "bond_order": 0.53, "charge": -1.0, "hydrogen_bonds_accepted": 1}, {"atoms": "Hf6–O16", "group": "O", "length_ang": 1.858, "bond_order": 1.48, "charge": -0.98, "hydrogen_bonds_accepted": 1}]}], "barrier": {"at_25_C_kJ_per_mol": {"ωB97M-V": 76.6, "PBE0-D3(BJ)": 71.0, "r²SCAN-D4": 71.1, "LC-ωPBE-D3(BJ)": 79.1, "ωB97M-V in C-PCM": 81.6}, "range_over_the_methods_kJ_per_mol": 10.6, "that_range_as_percent_of_ωB97M-V's_barrier": 14, "by_ωB97M-V_it_runs": "from intermediate 5, a side well that is reached more easily than that top, to saddle 2", "its_parts_by_ωB97M-V_kJ_per_mol": {"energy_in_a_vacuum": 63.0, "the_continuum": 17.7, "zero_point_energy": -8.7, "thermal_enthalpy": -3.0, "minus_T_times_entropy": 7.6}, "the_same_rise_by_the_structures'_B3LYP-D4_kJ_per_mol": 63.0}, "rates": [{"celsius": 25, "barrier_by_ωB97M-V_kJ_per_mol": 76.6, "log10_of_the_rate_per_second_with_1_mol_per_L_of_etchant": {"ωB97M-V": -0.6, "PBE0-D3(BJ)": 0.4, "r²SCAN-D4": 0.3, "LC-ωPBE-D3(BJ)": -1.1, "ωB97M-V in C-PCM": -1.5}}, {"celsius": 80, "barrier_by_ωB97M-V_kJ_per_mol": 78.1, "log10_of_the_rate_per_second_with_1_mol_per_L_of_etchant": {"ωB97M-V": 1.3, "PBE0-D3(BJ)": 2.4, "r²SCAN-D4": 2.4, "LC-ωPBE-D3(BJ)": 1.2, "ωB97M-V in C-PCM": 0.6}}, {"celsius": 160, "barrier_by_ωB97M-V_kJ_per_mol": 80.3, "log10_of_the_rate_per_second_with_1_mol_per_L_of_etchant": {"ωB97M-V": 3.3, "PBE0-D3(BJ)": 4.4, "r²SCAN-D4": 4.4, "LC-ωPBE-D3(BJ)": 3.5, "ωB97M-V in C-PCM": 2.7}}], "other_minima": [{"point": "intermediate 5", "what": "an intermediate with the bond whole, and a new group other than water on the metal", "molecules": "Hf₂H₂₂PN₇O₇", "free_energy_at_25_C_kJ_per_mol": {"ωB97M-V": -592.5, "PBE0-D3(BJ)": -564.7, "r²SCAN-D4": -588.9, "LC-ωPBE-D3(BJ)": -619.3, "ωB97M-V in C-PCM": -578.1}, "energy_without_thermal_terms_by_ωB97M-V_kJ_per_mol": -719.3, "centre": "Hf6", "centre's_charge": 1.6, "centre's_neighbours": [{"atoms": "Hf6–N5", "group": "NH(Hf), which leaves", "length_ang": 2.085, "bond_order": 0.87, "charge": -1.02, "hydrogen_bonds_accepted": 0}, {"atoms": "Hf6–N7", "group": "NH₃", "length_ang": 2.389, "bond_order": 0.36, "charge": -0.77, "hydrogen_bonds_accepted": 0, "angle_from_the_leaving_atom": 86}, {"atoms": "Hf6–N8", "group": "NH₃", "length_ang": 2.376, "bond_order": 0.36, "charge": -0.77, "hydrogen_bonds_accepted": 0, "angle_from_the_leaving_atom": 88}, {"atoms": "Hf6–N9", "group": "NH₃", "length_ang": 2.458, "bond_order": 0.28, "charge": -0.8, "hydrogen_bonds_accepted": 0, "angle_from_the_leaving_atom": 168}, {"atoms": "Hf6–O12", "group": "O(P)", "length_ang": 2.211, "bond_order": 0.47, "charge": -1.01, "hydrogen_bonds_accepted": 1, "angle_from_the_leaving_atom": 94}, {"atoms": "Hf6–O14", "group": "O(P)", "length_ang": 2.176, "bond_order": 0.54, "charge": -1.02, "hydrogen_bonds_accepted": 0, "angle_from_the_leaving_atom": 106}, {"atoms": "Hf6–O16", "group": "OH", "length_ang": 2.08, "bond_order": 0.73, "charge": -0.91, "hydrogen_bonds_accepted": 0, "angle_from_the_leaving_atom": 101}], "imaginary_modes_counted_as_real_per_cm": ["8i"]}], "ways_into_side_wells": [{"from": "intermediate 1", "to": "intermediate 5", "point": "saddle 6", "what": "Between the two ends of its descents, Hf6–O14 forms.", "unstable_mode_per_cm": "100i", "that_mode_mostly_changes": ["Hf6–O14"], "free_energy_at_25_C_kJ_per_mol": {"ωB97M-V": -549.5, "PBE0-D3(BJ)": -524.3, "r²SCAN-D4": -546.8, "LC-ωPBE-D3(BJ)": -577.7, "ωB97M-V in C-PCM": -523.6}, "energy_without_thermal_terms_by_ωB97M-V_kJ_per_mol": -672.9, "centre": "Hf6", "centre's_charge": 1.65, "centre's_neighbours": [{"atoms": "Hf6–N5", "group": "NH(Hf), which leaves", "length_ang": 2.068, "bond_order": 0.89, "charge": -1.03, "hydrogen_bonds_accepted": 0}, {"atoms": "Hf6–N7", "group": "NH₃", "length_ang": 2.393, "bond_order": 0.34, "charge": -0.79, "hydrogen_bonds_accepted": 0, "angle_from_the_leaving_atom": 89}, {"atoms": "Hf6–N8", "group": "NH₃", "length_ang": 2.433, "bond_order": 0.3, "charge": -0.8, "hydrogen_bonds_accepted": 0, "angle_from_the_leaving_atom": 161}, {"atoms": "Hf6–N9", "group": "NH₃", "length_ang": 2.387, "bond_order": 0.36, "charge": -0.79, "hydrogen_bonds_accepted": 0, "angle_from_the_leaving_atom": 88}, {"atoms": "Hf6–O12", "group": "O(P)", "length_ang": 2.028, "bond_order": 0.76, "charge": -0.95, "hydrogen_bonds_accepted": 0, "angle_from_the_leaving_atom": 109}, {"atoms": "Hf6–O14", "group": "O(P)", "length_ang": 3.081, "bond_order": 0.07, "charge": -1.13, "hydrogen_bonds_accepted": 1, "angle_from_the_leaving_atom": 84}, {"atoms": "Hf6–O16", "group": "OH", "length_ang": 2.035, "bond_order": 0.79, "charge": -0.9, "hydrogen_bonds_accepted": 0, "angle_from_the_leaving_atom": 104}], "other_imaginary_modes_counted_as_real_per_cm": ["52i"]}], "net_reaction": {"about": "That bond's reaction with the neutral reagent, between separate molecules in the continuum with no explicit water, each at 1 mol/L but for water, which is pure. The form of [NH2][Hf]([NH2])([NH2])[O]P(=O)(O)O that is used has NH₃(Hf) and O(P) in place of the named form's NH₂(Hf) and OH(P), since none was found that is clearly lower by ωB97M-V. Against eight measured equilibria, ωB97M-V's net reactions are 28 kJ/mol (109%) too favourable for the four in which HF replaces a borate's OH, and 6 (47%) off on average for the rest.", "smiles": "O=P(O)(O)O + [NH2][Hf]([NH2])([NH2])[NH][Hf]([NH2])([NH2])[NH2] >> [NH2][Hf]([NH2])([NH2])[NH2] + [NH2][Hf]([NH2])([NH2])[O]P(=O)(O)O", "free_energy_at_25_C_kJ_per_mol": {"ωB97M-V": -143.4, "PBE0-D3(BJ)": -143.9, "r²SCAN-D4": -144.6, "LC-ωPBE-D3(BJ)": -153.5, "CCSD(T)": -140.3, "ωB97M-V in C-PCM": -105.2}, "energy_without_thermal_terms_by_ωB97M-V_kJ_per_mol": -151.0}, "other_saddles_or_held_points": {"about": "These are the structures' own B3LYP-D4 energies, with no thermal terms, above the reactants' complex. None is on the paths above.", "list": [{"between": ["intermediate 4", "an intermediate with the bond whole, and a new group other than water on the metal"], "is_a_saddle": true, "energy_kJ_per_mol": -72.8, "changing_bonds_ang": ["Hf–O 3.16"]}, {"between": ["the products' complex", "intermediate 3"], "is_a_saddle": true, "energy_kJ_per_mol": -54.5, "changing_bonds_ang": ["N–Hf 3.57"]}, {"between": ["intermediate 5", "intermediate 3"], "is_a_saddle": true, "energy_kJ_per_mol": -41.3, "changing_bonds_ang": ["N–H 1.51", "O–H 1.10"]}, {"between": ["the reactants' complex", "an intermediate with the bond whole, and a new group other than water on the metal"], "is_a_saddle": true, "energy_kJ_per_mol": 5.3, "changing_bonds_ang": ["Hf–O 3.46"]}]}, "starts_in_the_search": 9218, "series": ["M(NH₂)₃–NHM(NH₂)₃, in which what changes is the element M", "Hf(NH₂)₃–NHHf(NH₂)₃ with each etchant"], "structures_ang": {"the separate cluster": ["N -1.636 -1.747 -0.387", "Hf -1.432 -0.371 1.144", "N -0.614 -1.346 2.783", "N -3.282 0.423 1.657", "N -0.098 1.051 0.463", "Hf 1.358 0.716 -0.966", "N 2.168 -1.188 -0.769", "N 0.540 0.934 -2.861", "N 2.884 2.105 -0.796", "H -1.476 -2.754 -0.355", "H -1.847 -1.484 -1.351", "H 0.381 -1.440 2.992", "H -1.143 -1.744 3.560", "H -3.407 1.201 2.308", "H -4.195 0.182 1.270", "H -0.136 1.984 0.888", "H 3.156 -1.442 -0.781", "H 1.620 -2.030 -0.587", "H 0.810 0.411 -3.695", "H -0.271 1.509 -3.093", "H 3.250 2.737 -1.508", "H 3.370 2.293 0.083"], "the reactants' complex": ["N 0.695 -0.659 2.110", "Hf -1.209 0.528 1.346", "N -2.252 -1.201 2.654", "N -0.972 1.395 3.600", "N -1.631 -0.686 -0.291", "Hf -0.939 -0.552 -2.260", "N 0.909 0.278 -3.507", "N 0.599 -2.272 -2.010", "N -1.449 1.738 -2.289", "O 3.404 0.011 -2.113", "P 3.223 -0.005 -0.605", "O 2.698 1.308 -0.026", "O 2.445 -1.220 -0.098", "O 4.772 -0.170 -0.053", "O 0.109 1.715 0.451", "O -2.186 -1.313 -3.385", "O -2.853 1.738 1.444", "H 1.264 -0.103 2.754", "H 1.814 0.211 -2.995", "H -1.993 -2.135 2.325", "H -2.051 -1.186 3.658", "H -0.415 2.255 3.587", "H -1.880 1.653 3.997", "H -0.523 0.777 4.282", "H 0.823 1.248 -3.824", "H 1.021 -0.283 -4.358", "H 1.084 -2.555 -2.866", "H 1.325 -1.963 -1.327", "H -2.438 1.907 -2.082", "H -0.914 2.158 -1.517", "H 1.074 1.561 0.251", "H 0.166 -3.117 -1.628", "H -1.231 2.261 -3.142", "H 4.814 -0.175 0.917", "H -2.399 -1.355 -0.155", "H 1.317 -0.882 1.306", "H -3.271 -1.143 2.569", "H -3.458 1.774 0.690", "H 0.510 -1.542 2.592"], "saddle 1": ["N 0.658 -0.682 1.925", "Hf -1.289 0.570 1.424", "N -2.279 -1.269 2.616", "N -0.887 1.216 3.735", "N -1.692 -0.515 -0.296", "Hf -0.885 -0.580 -2.232", "N 0.968 -0.205 -3.673", "N 0.383 -2.471 -1.810", "N -0.792 1.758 -2.237", "O 3.099 1.009 -2.204", "P 2.981 0.602 -0.745", "O 2.573 1.739 0.191", "O 2.144 -0.657 -0.524", "O 4.538 0.212 -0.347", "O -0.033 1.928 0.686", "O -2.237 -1.130 -3.356", "O -2.985 1.663 1.714", "H 1.251 -0.267 2.648", "H 1.773 0.230 -3.175", "H -1.841 -2.168 2.396", "H -2.278 -1.194 3.637", "H -0.202 1.976 3.782", "H -1.740 1.572 4.175", "H -0.532 0.476 4.348", "H 0.724 0.423 -4.445", "H 1.318 -1.062 -4.110", "H 0.714 -2.992 -2.626", "H 1.208 -2.079 -1.320", "H -1.719 2.176 -2.364", "H -0.478 2.029 -1.290", "H 0.947 1.869 0.507", "H -0.065 -3.145 -1.184", "H -0.171 2.213 -2.911", "H 4.619 -0.054 0.582", "H -2.541 -1.090 -0.219", "H 1.231 -0.710 1.057", "H -3.261 -1.359 2.341", "H -3.727 1.619 1.095", "H 0.501 -1.652 2.209"], "intermediate 1": ["N 1.479 2.286 -2.491", "Hf 0.574 0.111 -1.926", "N 2.523 0.183 -0.610", "N 2.314 -0.570 -3.494", "N -0.514 1.072 -0.432", "Hf -0.922 0.473 1.499", "N -2.084 -1.467 0.839", "N -1.842 -0.271 3.641", "N -3.136 1.300 1.247", "O 1.252 -2.814 3.204", "P 1.241 -2.258 1.785", "O 0.593 -0.786 1.853", "O 0.328 -3.075 0.845", "O 2.640 -2.072 1.189", "O 0.264 -1.803 -1.514", "O -0.455 2.141 2.538", "O -0.583 0.370 -3.559", "H 2.057 2.311 -3.335", "H -2.848 -1.785 1.439", "H 2.584 -0.651 0.013", "H 3.406 0.234 -1.122", "H 1.884 -0.943 -4.345", "H 2.961 0.163 -3.799", "H 2.896 -1.322 -3.114", "H -2.464 -1.399 -0.108", "H -1.364 -2.213 0.823", "H -2.595 0.312 4.017", "H -2.192 -1.232 3.653", "H -3.750 1.150 2.053", "H -3.621 0.901 0.439", "H 0.305 -2.324 -0.665", "H -1.087 -0.237 4.332", "H -3.113 2.313 1.095", "H -0.579 2.365 3.469", "H -0.490 0.924 -4.343", "H 0.705 2.935 -2.663", "H 2.508 0.997 0.010", "H -0.915 1.973 -0.716", "H 2.041 2.709 -1.748"], "saddle 2": ["N 2.045 0.837 1.164", "Hf -0.298 1.007 1.577", "N 0.244 3.340 0.823", "N 0.697 1.870 3.587", "N -0.663 0.692 -0.553", "Hf -0.941 -1.135 -1.580", "N -2.211 -1.962 0.207", "N -0.913 -3.406 -2.387", "N 0.661 -2.126 -0.170", "O 2.650 0.493 -3.813", "P 1.953 0.201 -2.508", "O 2.810 -0.460 -1.435", "O 1.317 1.531 -1.918", "O 0.684 -0.731 -2.764", "O -0.429 -0.769 2.211", "O -2.512 -0.805 -2.711", "O -2.092 1.790 2.171", "H 2.536 1.735 1.181", "H -3.166 -1.591 0.222", "H 0.590 3.993 1.531", "H -0.597 3.771 0.430", "H 1.347 1.202 4.010", "H 1.216 2.745 3.478", "H -0.024 2.051 4.291", "H -2.292 -2.980 0.274", "H -1.734 -1.625 1.067", "H -1.361 -3.469 -3.306", "H -1.407 -4.069 -1.782", "H 1.580 -1.762 -0.464", "H 0.482 -1.797 0.794", "H -1.429 1.332 -0.803", "H 0.035 -3.775 -2.502", "H 0.722 -3.146 -0.146", "H -3.318 -0.932 -3.221", "H 0.421 1.225 -1.262", "H 2.491 0.262 1.884", "H 0.936 3.339 0.068", "H -2.318 2.727 2.096", "H 2.286 0.398 0.259"], "intermediate 2": ["N 3.682 -0.326 1.946", "Hf 1.356 -0.458 1.546", "N 2.039 1.279 0.132", "N 1.178 1.508 2.935", "N -0.799 -0.012 1.138", "Hf -1.573 0.628 -0.900", "N -3.738 0.167 -0.022", "N -2.889 0.597 -2.861", "N -1.686 -1.846 -1.219", "O 1.037 -1.849 -2.381", "P 1.158 -0.388 -2.881", "O 0.060 0.455 -2.080", "O 0.841 -0.269 -4.368", "O 2.515 0.214 -2.494", "O 1.461 -1.853 0.191", "O -1.679 2.465 -0.563", "O 1.213 -1.511 3.232", "H 4.233 -0.304 1.082", "H -4.418 0.882 -0.294", "H 1.276 1.941 -0.038", "H 2.827 1.836 0.471", "H 2.082 1.834 3.290", "H 0.604 1.316 3.761", "H 0.750 2.314 2.471", "H -3.738 0.154 1.003", "H -4.129 -0.732 -0.318", "H -3.202 -0.335 -3.148", "H -3.730 1.179 -2.804", "H -1.745 -2.417 -0.373", "H -2.413 -2.194 -1.848", "H 1.328 -1.900 -0.810", "H -2.338 0.964 -3.642", "H -0.777 -2.054 -1.662", "H -1.161 0.670 1.812", "H -1.269 -0.892 1.379", "H 3.973 0.491 2.492", "H 2.297 0.905 -0.807", "H 1.373 -1.313 4.163", "H 4.000 -1.147 2.470"], "saddle 3": ["N -2.276 0.946 2.693", "Hf -1.163 1.537 0.640", "N 0.725 1.782 2.245", "N -1.608 3.683 1.517", "N -0.546 -0.659 0.676", "Hf 0.716 -1.630 -0.880", "N -1.343 -2.738 -1.376", "N -0.222 -0.215 -2.523", "N 1.246 -2.872 -2.807", "O 2.863 1.815 -0.368", "P 3.177 0.333 -0.120", "O 4.646 -0.007 -0.329", "O 2.617 -0.164 1.222", "O 2.327 -0.492 -1.233", "O -2.738 1.401 -0.365", "O 1.354 -3.158 0.152", "O 0.181 2.149 -0.744", "H -3.015 1.610 2.941", "H -1.422 -3.103 -2.329", "H 1.150 2.711 2.189", "H 0.543 1.614 3.236", "H -1.249 3.835 2.464", "H -1.184 4.409 0.931", "H -2.611 3.891 1.549", "H -1.476 -3.540 -0.752", "H -2.158 -2.132 -1.241", "H 0.311 -0.214 -3.396", "H -1.205 -0.338 -2.779", "H 1.049 -3.871 -2.690", "H 0.781 -2.584 -3.673", "H -1.413 -1.188 0.813", "H -0.131 0.733 -2.119", "H 2.253 -2.798 -2.983", "H 1.621 -4.038 0.435", "H -0.012 -0.806 1.540", "H -2.739 0.037 2.600", "H 1.459 1.109 1.950", "H 1.162 2.079 -0.601", "H -1.671 0.874 3.515"], "intermediate 3": ["N 0.918 -0.077 -2.314", "Hf -0.866 -1.319 -1.371", "N 1.185 -2.597 -0.808", "N -0.611 -2.292 -3.531", "N -0.534 -0.630 0.765", "Hf 0.228 1.421 1.384", "N -2.152 1.660 1.696", "N -0.694 2.364 -0.570", "N -0.219 0.697 3.603", "O 4.143 1.506 1.084", "P 2.928 0.654 0.797", "O 3.232 -0.678 0.139", "O 2.022 0.466 2.089", "O 1.833 1.461 -0.043", "O -2.100 0.036 -1.775", "O 0.395 3.248 2.185", "O -2.039 -2.935 -0.939", "H 0.593 0.558 -3.047", "H -2.692 1.363 0.878", "H 1.009 -3.305 -0.091", "H 1.603 -3.095 -1.598", "H -1.453 -2.810 -3.795", "H -0.451 -1.604 -4.273", "H 0.164 -2.959 -3.586", "H -2.544 1.142 2.487", "H -2.395 2.642 1.856", "H 0.048 2.694 -1.191", "H -1.240 1.651 -1.094", "H 0.673 0.634 4.100", "H -0.817 1.324 4.148", "H 0.081 -1.302 1.234", "H -1.315 3.160 -0.406", "H -0.645 -0.232 3.658", "H -0.090 3.866 2.744", "H -1.454 -0.794 1.184", "H 1.344 0.510 -1.576", "H 1.918 -1.968 -0.435", "H -1.681 -3.830 -0.862", "H 1.674 -0.630 -2.723"], "saddle 4": ["N -0.208 0.083 2.351", "Hf -1.202 1.456 0.732", "N 0.843 2.587 1.302", "N -2.161 2.220 2.777", "N 0.095 0.809 -0.966", "Hf 0.626 -1.450 -1.188", "N -1.548 -1.401 -1.714", "N 0.789 -0.849 -3.481", "N -0.450 -2.913 0.331", "O 3.114 0.879 0.654", "P 3.014 -0.553 0.151", "O 4.221 -1.406 0.488", "O 1.668 -1.234 0.680", "O 2.656 -0.608 -1.388", "O -2.430 0.065 0.165", "O 1.246 -3.241 -1.942", "O -1.975 3.142 -0.056", "H -0.858 -0.611 2.729", "H -1.800 -0.906 -2.573", "H 0.967 3.431 0.737", "H 0.904 2.888 2.278", "H -2.984 2.804 2.606", "H -2.462 1.467 3.402", "H -1.510 2.797 3.321", "H -2.031 -2.301 -1.764", "H -2.107 -0.639 -0.671", "H 1.768 -0.867 -3.777", "H 0.284 -1.501 -4.087", "H -0.995 -3.646 -0.129", "H 0.235 -3.379 0.929", "H 0.959 1.348 -1.050", "H 0.436 0.085 -3.704", "H -1.095 -2.418 0.953", "H 1.851 -3.360 -2.686", "H -0.456 1.063 -1.792", "H 0.551 -0.441 1.876", "H 1.670 1.985 1.116", "H -1.833 4.052 0.235", "H 0.207 0.561 3.154"], "intermediate 4": ["N -1.139 1.041 -2.057", "Hf -2.106 -0.136 -0.264", "N -3.604 -0.576 -2.060", "N -0.855 -1.796 -1.369", "N -0.393 -0.427 1.116", "Hf 1.745 0.361 0.658", "N 1.868 -0.542 -1.280", "N 1.978 0.005 3.045", "N 2.240 -1.979 1.027", "O 1.070 2.206 1.658", "P 0.860 3.112 0.381", "O 1.850 4.258 0.322", "O -0.590 3.571 0.250", "O 1.199 1.992 -0.694", "O -3.458 -1.197 0.743", "O 3.740 0.775 0.853", "O -2.435 1.682 0.427", "H -0.894 0.513 -2.897", "H -0.323 -1.425 1.337", "H -3.239 -0.436 -3.006", "H -3.951 -1.539 -2.022", "H -0.842 -2.683 -0.857", "H -1.142 -2.017 -2.325", "H 0.131 -1.449 -1.408", "H 2.383 -1.389 -1.519", "H 1.830 0.042 -2.116", "H 2.845 -0.459 3.325", "H 1.980 0.928 3.486", "H 3.242 -2.139 0.892", "H 1.763 -2.578 0.349", "H -4.278 -1.675 0.570", "H 1.215 -0.520 3.481", "H 2.015 -2.357 1.950", "H 4.159 1.086 1.666", "H -1.771 2.431 0.368", "H -1.723 1.824 -2.361", "H -4.431 0.025 -1.981", "H -0.678 0.018 1.994", "H -0.261 1.449 -1.683"], "saddle 5": ["N 0.325 0.377 2.036", "Hf 1.989 -1.068 1.183", "N 0.072 -2.477 1.086", "N 1.798 -1.722 3.500", "N 1.523 -0.999 -0.847", "Hf -1.290 0.928 -1.475", "N -2.944 1.397 0.154", "N -0.874 -0.220 -3.488", "N -2.760 1.828 -2.618", "O 0.548 4.280 -1.414", "P 0.799 2.836 -1.041", "O 2.175 2.594 -0.445", "O -0.357 2.280 -0.088", "O 0.494 1.858 -2.256", "O 3.083 0.595 1.099", "O -1.624 -0.960 -0.759", "O 3.439 -2.486 1.225", "H 0.665 0.887 2.855", "H -3.826 0.898 0.009", "H -0.614 -2.024 0.456", "H 0.295 -3.388 0.677", "H 1.910 -2.734 3.609", "H 2.551 -1.295 4.049", "H 0.925 -1.477 3.975", "H -2.604 1.128 1.081", "H -3.170 2.393 0.206", "H -0.033 -0.799 -3.419", "H -1.640 -0.846 -3.750", "H -3.598 2.302 -2.286", "H -2.682 1.975 -3.625", "H 0.907 -1.607 -1.384", "H -0.724 0.416 -4.276", "H 2.753 1.376 0.579", "H -2.528 -1.300 -0.703", "H 2.032 -0.405 -1.500", "H 0.093 1.091 1.325", "H -0.404 -2.668 1.971", "H 3.857 -2.908 1.987", "H -0.559 -0.056 2.315"], "the products' complex": ["N 2.256 -0.423 0.164", "Hf 1.728 1.192 -1.494", "N 3.147 2.562 0.077", "N 3.818 0.437 -2.275", "N 0.166 1.943 0.022", "Hf -2.274 -0.881 0.692", "N -1.140 -1.913 -1.098", "N -4.475 -0.536 1.491", "N -3.407 -2.944 0.351", "O -0.090 -1.258 3.972", "P -0.408 -0.348 2.806", "O -1.968 -0.074 2.677", "O 0.386 0.949 2.791", "O -0.248 -1.100 1.408", "O 1.834 2.866 -2.648", "O -2.438 0.628 -0.379", "O 0.646 -0.010 -2.421", "H 2.652 -1.274 -0.244", "H -1.754 -2.228 -1.853", "H 3.012 2.334 1.066", "H 4.154 2.494 -0.094", "H 4.607 0.685 -1.670", "H 3.848 -0.581 -2.384", "H 4.028 0.832 -3.197", "H -0.471 -1.243 -1.529", "H -0.597 -2.731 -0.808", "H -4.552 0.428 1.825", "H -4.731 -1.136 2.281", "H -4.022 -2.911 -0.470", "H -4.000 -3.222 1.139", "H 1.406 2.933 -3.512", "H -5.206 -0.657 0.783", "H -2.762 -3.723 0.191", "H 0.345 1.668 1.007", "H 0.094 2.964 0.012", "H 2.903 -0.132 0.900", "H 2.912 3.554 -0.021", "H -0.779 1.567 -0.194", "H 1.378 -0.711 0.635"], "intermediate 5": ["N 0.157 -1.643 -1.701", "Hf 1.198 0.473 -1.697", "N -0.679 0.920 -3.146", "N 1.969 -0.422 -3.835", "N -0.009 1.154 -0.168", "Hf -0.597 0.429 1.697", "N -2.588 -0.319 0.609", "N 0.694 2.171 2.668", "N -1.626 -0.706 3.618", "O 0.735 -2.945 3.132", "P 1.020 -1.951 2.023", "O -0.269 -1.685 1.139", "O 2.216 -2.331 1.157", "O 1.171 -0.477 2.587", "O 2.080 2.175 -2.341", "O -1.957 1.889 2.281", "O 2.670 -0.458 -0.724", "H 0.761 -2.403 -2.022", "H -2.354 -1.062 -0.052", "H -0.566 0.663 -4.130", "H -1.536 0.462 -2.825", "H 1.927 0.271 -4.588", "H 2.952 -0.697 -3.757", "H 1.469 -1.247 -4.175", "H -3.304 -0.700 1.232", "H -3.037 0.426 0.071", "H 0.383 3.100 2.374", "H 0.639 2.153 3.690", "H -1.465 -0.170 4.476", "H -1.216 -1.632 3.772", "H 2.630 2.369 -3.109", "H 1.684 2.088 2.427", "H -2.638 -0.832 3.549", "H -2.905 1.706 2.246", "H 2.546 -1.165 -0.035", "H -0.051 -1.820 -0.701", "H -0.876 1.925 -3.136", "H -0.506 2.025 -0.389", "H -0.723 -1.733 -2.215"], "saddle 6": ["N 1.157 2.281 -2.401", "Hf 0.606 -0.010 -1.868", "N 2.705 0.161 -0.810", "N 2.109 -0.260 -3.760", "N -0.393 0.818 -0.248", "Hf -0.935 0.066 1.601", "N -2.635 -1.222 0.515", "N -2.296 -0.567 3.515", "N -2.751 1.615 1.611", "O 1.812 -2.576 3.354", "P 1.542 -1.914 2.010", "O -0.058 -1.745 1.853", "O 1.998 -2.772 0.820", "O 2.081 -0.472 1.923", "O 0.693 -1.930 -1.362", "O -0.047 1.340 2.915", "O -0.833 -0.018 -3.296", "H 1.797 2.420 -3.188", "H -3.154 -1.873 1.110", "H 3.168 1.071 -0.859", "H 2.545 -0.048 0.198", "H 2.162 -1.247 -4.028", "H 1.779 0.242 -4.589", "H 3.074 0.044 -3.605", "H -3.333 -0.668 0.012", "H -2.167 -1.794 -0.193", "H -2.452 0.216 4.156", "H -3.218 -0.968 3.323", "H -2.645 2.297 2.369", "H -3.677 1.194 1.733", "H 1.186 -2.296 -0.573", "H -1.783 -1.274 4.050", "H -2.795 2.156 0.743", "H 0.898 1.108 2.958", "H -0.773 -0.231 -4.236", "H 0.301 2.789 -2.641", "H 3.386 -0.525 -1.147", "H -0.619 1.812 -0.359", "H 1.568 2.781 -1.608"]}, "run_times": ["search by a learned potential (OrbMol-v2) plus a model of solvation (39 atoms): 971 s on 32 vCPUs (AMD EPYC).", "convergence of saddles, with the descents to their ends, by B3LYP-D4 in C-PCM water, in PySCF, 12 runs (39 atoms): 1,418 to 3,153 s each on 16 vCPUs (AMD EPYC, Intel Xeon).", "relaxation of the lowest candidates by B3LYP-D4 in C-PCM water, in PySCF, 9 runs (39 atoms): 853 to 2,139 s each on 16 vCPUs (AMD EPYC, Intel Xeon).", "search by a learned potential (OrbMol-v2) plus a model of solvation, 9 runs (13 to 39 atoms): 78 to 4,251 s each on 16 vCPUs (AMD EPYC, Intel Xeon).", "vibrations by B3LYP-D4 in C-PCM water, in PySCF, 30 runs (39 atoms): 988 to 2,288 s each on 32 vCPUs (AMD EPYC, Intel Xeon).", "def2-TZVPD single points in PySCF, in four functionals in SMD water, and in ωB97M-V also in C-PCM and a vacuum, 20 runs (39 atoms): 933 to 1,811 s each on 16 vCPUs (AMD EPYC, Intel Xeon).", "relaxation of the lowest candidates by B3LYP-D4 in C-PCM water, in PySCF, 2 runs (17 to 22 atoms): 428 to 542 s each on 8 vCPUs (AMD EPYC).", "vibrations by B3LYP-D4 in C-PCM water, in PySCF, 4 runs (17 to 22 atoms): 212 to 564 s each on 16 vCPUs (AMD EPYC).", "relaxation of the lowest candidates by B3LYP-D4 in C-PCM water, in PySCF, 4 runs (8 to 17 atoms): 66 to 276 s each on 4 vCPUs (AMD EPYC, Intel Xeon).", "def2-TZVPD single points in PySCF, in four functionals in SMD water, and in ωB97M-V also in C-PCM and a vacuum, 6 runs (8 to 22 atoms): 177 to 804 s each on 4 vCPUs (AMD EPYC, Intel Xeon).", "search by a learned potential (OrbMol-v2) plus a model of solvation (8 atoms): 161 s on 4 vCPUs (AMD EPYC).", "vibrations by B3LYP-D4 in C-PCM water, in PySCF, 2 runs (8 to 13 atoms): 79 to 292 s each on 4 vCPUs (AMD EPYC)."]}